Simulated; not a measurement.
{"material": "amorphous Si₀.₆Be₀.₄O₀.₉₇N₀.₄₂ on 4H-SiC", "family": "amorphous insulators on GaN and silicon carbide", "design": {"channel": "4H-SiC", "host": "Si", "guest": "Be", "share": 0.4, "nitrogen": 0.3}, "what": "one periodic stack of amorphous Si₀.₆Be₀.₄O₀.₉₇N₀.₄₂ and 4H-SiC(0001), with two interfaces", "formula": "Be20C120H24N24O56Si150", "method": "Quenched from the melt with the learned potential PET-MAD, and partly relaxed in r²SCAN with the channel's inner planes held. The barriers use this stack's line-up, HSE06 edges for the channel, and dielectric-dependent PBE0 edges for the vibrating glass. The channel is two mirrored halves, whose backs are capped with hydrogen and face each other across a gap.", "check_against_measurements": {"summary": "Barriers for holes were compared with 18 photoemission values from three groups, mostly of simple oxides on GaN. A change of insulator within one group's values was 0.63 eV off, against 1.03 eV for predicting no change, but among the metal oxides alone it was hardly better than predicting no change. Barriers for electrons failed the same check (1.6 eV off, no better than no change), and oxynitrides, the interface's own dipole and the other properties are unchecked.", "properties": {"barrier for holes": {"bar": "missed, with an error in a change of 0.63 eV, where 0.5 was allowed and predicting no change gives 1.03", "least_change_taken_as_resolved": "0.65 eV"}}, "failed": {"barrier for electrons": "an error in a change of 1.63 eV, against a bar of 0.50 and 1.60 for predicting no change"}}, "known_limit": "Against 12 measured cases on GaN and SiC, ten of this method's conduction edges were within about 0.8 eV, as often high as low. MgO's was about 3 eV too low, and that of an oxide of Al and Ti 1.5 eV too high. So a change in the barrier for electrons between insulators was no better than predicting none.", "caveats": ["By our own rule, a cell is partly crystallised if its cations' strongest Bragg peak is over half a perfect crystal's. Glassy ones have 0.15 to 0.4 of it, and some lie between.", "The hybrid's gaps of these glasses can miss those of real films by about 2 eV either way. Silica's is 9.9 eV against a measured 8.9 (Afanas'ev and Stesmans, 2000), and MgO's barriers on GaN are 2.3 eV for holes and 0.1 for electrons, against a measured 1.2 and 2.8 (Supardan and colleagues, 2019)."], "against_photoemission": "This very pair wasn't compared. In the check's SiO₂ on 4H-SiC, the insulator's conduction edge over the channel's valence edge is 0.13 eV above one group's measured value, and the barrier for holes is 0.88 eV above one group's measured value. Nitrogen moves the valence edge, and this design may miss by another amount.", "quench_ps": 13.8, "partly_crystallised": false, "strongest_bragg_peak_of_the_cations": 0.208, "barriers_ev": {"electrons": 3.044, "holes": 0.783}, "r2scan_gap_at_one_k_point_ev": 2.008, "largest_force_left_ev_angstrom": 0.056, "structure_from_learned_potential": {"lattice_angstrom": [[9.228, 5.328, 0.0], [-9.228, 5.328, 0.0], [0.0, 0.0, 45.529]], "sites_fractional": [["Si", 0.0013, 0.5125, 0.6021], ["Si", 0.1671, 0.8392, 0.6011], ["Si", 1.0, 0.0088, 0.6001], ["Si", 0.1669, 0.3386, 0.6004], ["Si", 0.3419, 0.6741, 0.6025], ["Si", 0.328, 0.1654, 0.6009], ["Si", 0.4988, 0.5025, 0.6036], ["Si", 0.6705, 0.84, 0.6008], ["Si", 0.5013, 0.0139, 0.6046], ["Si", 0.6711, 0.3483, 0.6027], ["Si", 0.835, 0.6777, 0.602], ["Si", 0.8361, 0.1738, 0.6013], ["C", 0.1725, 0.6742, 0.5892], ["C", 0.3331, 0.0025, 0.5877], ["C", 0.1669, 0.1719, 0.5869], ["C", 0.3352, 0.505, 0.5884], ["C", 0.5041, 0.8447, 0.5896], ["C", 0.4974, 0.335, 0.5893], ["C", 0.6654, 0.6693, 0.5882], ["C", 0.8345, 0.0067, 0.5868], ["C", 0.6697, 0.1768, 0.5897], ["C", 0.8362, 0.5109, 0.5878], ["C", 0.0022, 0.8414, 0.5873], ["C", 0.0011, 0.3434, 0.5882], ["Si", 0.1679, 0.668, 0.5469], ["Si", 0.3333, 0.9999, 0.5465], ["Si", 0.1667, 0.1671, 0.5459], ["Si", 0.334, 0.5009, 0.5467], ["Si", 0.5006, 0.8358, 0.5472], ["Si", 0.4995, 0.3337, 0.5471], ["Si", 0.6662, 0.6664, 0.5467], ["Si", 0.8335, 0.0009, 0.5459], ["Si", 0.667, 0.1684, 0.5473], ["Si", 0.8336, 0.5017, 0.5466], ["Si", 0.0003, 0.8347, 0.5461], ["Si", 0.9999, 0.3354, 0.5466], ["C", 0.1667, 0.5, 0.5329], ["C", 0.3333, 0.8333, 0.5329], ["C", 0.1667, 1.0, 0.5329], ["C", 0.3333, 0.3333, 0.5329], ["C", 0.5, 0.6667, 0.5329], ["C", 0.5, 0.1667, 0.5329], ["C", 0.6667, 0.5, 0.5329], ["C", 0.8333, 0.8333, 0.5329], ["C", 0.6667, 1.0, 0.5329], ["C", 0.8333, 0.3333, 0.5329], ["C", 0.0, 0.6667, 0.5329], ["C", 0.0, 0.1667, 0.5329], ["Si", 0.1667, 0.5, 0.4913], ["Si", 0.3333, 0.8333, 0.4913], ["Si", 0.1667, 1.0, 0.4913], ["Si", 0.3333, 0.3333, 0.4913], ["Si", 0.5, 0.6667, 0.4913], ["Si", 0.5, 0.1667, 0.4913], ["Si", 0.6667, 0.5, 0.4913], ["Si", 0.8333, 0.8333, 0.4913], ["Si", 0.6667, 1.0, 0.4913], ["Si", 0.8333, 0.3333, 0.4913], ["Si", 0.0, 0.6667, 0.4913], ["Si", 0.0, 0.1667, 0.4913], ["C", 0.1667, 0.6667, 0.4774], ["C", 0.3333, 0.0, 0.4774], ["C", 0.1667, 0.1667, 0.4774], ["C", 0.3333, 0.5, 0.4774], ["C", 0.5, 0.8333, 0.4774], ["C", 0.5, 0.3333, 0.4774], ["C", 0.6667, 0.6667, 0.4774], ["C", 0.8333, 0.0, 0.4774], ["C", 0.6667, 0.1667, 0.4774], ["C", 0.8333, 0.5, 0.4774], ["C", 0.0, 0.8333, 0.4774], ["C", 0.0, 0.3333, 0.4774], ["Si", 0.1667, 0.6667, 0.436], ["Si", 0.3333, 0.0, 0.436], ["Si", 0.1667, 0.1667, 0.436], ["Si", 0.3333, 0.5, 0.436], ["Si", 0.5, 0.8333, 0.436], ["Si", 0.5, 0.3333, 0.436], ["Si", 0.6667, 0.6667, 0.436], ["Si", 0.8333, 0.0, 0.436], ["Si", 0.6667, 0.1667, 0.436], ["Si", 0.8333, 0.5, 0.436], ["Si", 0.0, 0.8333, 0.436], ["Si", 0.0, 0.3333, 0.436], ["C", 1.0, 0.5, 0.4223], ["C", 0.1667, 0.8333, 0.4223], ["C", 0.0, 0.0, 0.4223], ["C", 0.1667, 0.3333, 0.4223], ["C", 0.3333, 0.6667, 0.4223], ["C", 0.3333, 0.1667, 0.4223], ["C", 0.5, 0.5, 0.4223], ["C", 0.6667, 0.8333, 0.4223], ["C", 0.5, 1.0, 0.4223], ["C", 0.6667, 0.3333, 0.4223], ["C", 0.8333, 0.6667, 0.4223], ["C", 0.8333, 0.1667, 0.4223], ["Si", 1.0, 0.5, 0.3807], ["Si", 0.1667, 0.8333, 0.3807], ["Si", 0.0, 0.0, 0.3807], ["Si", 0.1667, 0.3333, 0.3807], ["Si", 0.3333, 0.6667, 0.3807], ["Si", 0.3333, 0.1667, 0.3807], ["Si", 0.5, 0.5, 0.3807], ["Si", 0.6667, 0.8333, 0.3807], ["Si", 0.5, 1.0, 0.3807], ["Si", 0.6667, 0.3333, 0.3807], ["Si", 0.8333, 0.6667, 0.3807], ["Si", 0.8333, 0.1667, 0.3807], ["C", 0.1667, 0.6667, 0.3668], ["C", 0.3333, 0.0, 0.3668], ["C", 0.1667, 0.1667, 0.3668], ["C", 0.3333, 0.5, 0.3668], ["C", 0.5, 0.8333, 0.3668], ["C", 0.5, 0.3333, 0.3668], ["C", 0.6667, 0.6667, 0.3668], ["C", 0.8333, 0.0, 0.3668], ["C", 0.6667, 0.1667, 0.3668], ["C", 0.8333, 0.5, 0.3668], ["C", 0.0, 0.8333, 0.3668], ["C", 0.0, 0.3333, 0.3668], ["H", 0.1667, 0.6667, 0.3433], ["H", 0.3333, 0.0, 0.3433], ["H", 0.1667, 0.1667, 0.3433], ["H", 0.3333, 0.5, 0.3433], ["H", 0.5, 0.8333, 0.3433], ["H", 0.5, 0.3333, 0.3433], ["H", 0.6667, 0.6667, 0.3433], ["H", 0.8333, 0.0, 0.3433], ["H", 0.6667, 0.1667, 0.3433], ["H", 0.8333, 0.5, 0.3433], ["H", 0.0, 0.8333, 0.3433], ["H", 0.0, 0.3333, 0.3433], ["Si", 0.9991, 0.5032, 0.0007], ["Si", 0.1618, 0.8305, 0.0042], ["Si", 0.0001, 0.9956, 0.0018], ["Si", 0.1649, 0.3305, 0.0052], ["Si", 0.3283, 0.6556, 0.0019], ["Si", 0.326, 0.1635, 0.0025], ["Si", 0.4974, 0.4927, 1.0], ["Si", 0.6628, 0.8321, 0.9972], ["Si", 0.4853, 0.9926, 0.997], ["Si", 0.6679, 0.3322, 0.9992], ["Si", 0.8318, 0.6672, 0.9986], ["Si", 0.8415, 0.1736, 0.9961], ["C", 0.1668, 0.6645, 0.0148], ["C", 0.3307, 0.9989, 0.0149], ["C", 0.1621, 0.1621, 0.0166], ["C", 0.3353, 0.4966, 0.0158], ["C", 0.4955, 0.8307, 0.0114], ["C", 0.4997, 0.3284, 0.0137], ["C", 0.6645, 0.6666, 0.0122], ["C", 0.8317, 0.0003, 0.0109], ["C", 0.6642, 0.1603, 0.0099], ["C", 0.8313, 0.5006, 0.0136], ["C", 0.9944, 0.8284, 0.0154], ["C", 0.9975, 0.3348, 0.0148], ["Si", 0.1665, 0.6656, 0.0561], ["Si", 0.334, 0.0004, 0.056], ["Si", 0.1658, 0.1655, 0.0569], ["Si", 0.3344, 0.5, 0.0565], ["Si", 0.4997, 0.8335, 0.0546], ["Si", 0.5006, 0.3328, 0.0553], ["Si", 0.6666, 0.6672, 0.0546], ["Si", 0.8326, 0.0005, 0.0543], ["Si", 0.6663, 0.1651, 0.0539], ["Si", 0.8328, 0.5004, 0.0552], ["Si", 0.9982, 0.832, 0.0562], ["Si", 0.9983, 0.3332, 0.0558], ["C", 0.1667, 0.5, 0.069], ["C", 0.3333, 0.8333, 0.069], ["C", 0.1667, 1.0, 0.069], ["C", 0.3333, 0.3333, 0.069], ["C", 0.5, 0.6667, 0.069], ["C", 0.5, 0.1667, 0.069], ["C", 0.6667, 0.5, 0.069], ["C", 0.8333, 0.8333, 0.069], ["C", 0.6667, 1.0, 0.069], ["C", 0.8333, 0.3333, 0.069], ["C", 0.0, 0.6667, 0.069], ["C", 0.0, 0.1667, 0.069], ["Si", 0.1667, 0.5, 0.1106], ["Si", 0.3333, 0.8333, 0.1106], ["Si", 0.1667, 1.0, 0.1106], ["Si", 0.3333, 0.3333, 0.1106], ["Si", 0.5, 0.6667, 0.1106], ["Si", 0.5, 0.1667, 0.1106], ["Si", 0.6667, 0.5, 0.1106], ["Si", 0.8333, 0.8333, 0.1106], ["Si", 0.6667, 1.0, 0.1106], ["Si", 0.8333, 0.3333, 0.1106], ["Si", 0.0, 0.6667, 0.1106], ["Si", 0.0, 0.1667, 0.1106], ["C", 0.1667, 0.6667, 0.1245], ["C", 0.3333, 0.0, 0.1245], ["C", 0.1667, 0.1667, 0.1245], ["C", 0.3333, 0.5, 0.1245], ["C", 0.5, 0.8333, 0.1245], ["C", 0.5, 0.3333, 0.1245], ["C", 0.6667, 0.6667, 0.1245], ["C", 0.8333, 0.0, 0.1245], ["C", 0.6667, 0.1667, 0.1245], ["C", 0.8333, 0.5, 0.1245], ["C", 0.0, 0.8333, 0.1245], ["C", 0.0, 0.3333, 0.1245], ["Si", 0.1667, 0.6667, 0.1659], ["Si", 0.3333, 0.0, 0.1659], ["Si", 0.1667, 0.1667, 0.1659], ["Si", 0.3333, 0.5, 0.1659], ["Si", 0.5, 0.8333, 0.1659], ["Si", 0.5, 0.3333, 0.1659], ["Si", 0.6667, 0.6667, 0.1659], ["Si", 0.8333, 0.0, 0.1659], ["Si", 0.6667, 0.1667, 0.1659], ["Si", 0.8333, 0.5, 0.1659], ["Si", 0.0, 0.8333, 0.1659], ["Si", 0.0, 0.3333, 0.1659], ["C", 1.0, 0.5, 0.1796], ["C", 0.1667, 0.8333, 0.1796], ["C", 0.0, 0.0, 0.1796], ["C", 0.1667, 0.3333, 0.1796], ["C", 0.3333, 0.6667, 0.1796], ["C", 0.3333, 0.1667, 0.1796], ["C", 0.5, 0.5, 0.1796], ["C", 0.6667, 0.8333, 0.1796], ["C", 0.5, 1.0, 0.1796], ["C", 0.6667, 0.3333, 0.1796], ["C", 0.8333, 0.6667, 0.1796], ["C", 0.8333, 0.1667, 0.1796], ["Si", 1.0, 0.5, 0.2212], ["Si", 0.1667, 0.8333, 0.2212], ["Si", 0.0, 0.0, 0.2212], ["Si", 0.1667, 0.3333, 0.2212], ["Si", 0.3333, 0.6667, 0.2212], ["Si", 0.3333, 0.1667, 0.2212], ["Si", 0.5, 0.5, 0.2212], ["Si", 0.6667, 0.8333, 0.2212], ["Si", 0.5, 1.0, 0.2212], ["Si", 0.6667, 0.3333, 0.2212], ["Si", 0.8333, 0.6667, 0.2212], ["Si", 0.8333, 0.1667, 0.2212], ["C", 0.1667, 0.6667, 0.2351], ["C", 0.3333, 0.0, 0.2351], ["C", 0.1667, 0.1667, 0.2351], ["C", 0.3333, 0.5, 0.2351], ["C", 0.5, 0.8333, 0.2351], ["C", 0.5, 0.3333, 0.2351], ["C", 0.6667, 0.6667, 0.2351], ["C", 0.8333, 0.0, 0.2351], ["C", 0.6667, 0.1667, 0.2351], ["C", 0.8333, 0.5, 0.2351], ["C", 0.0, 0.8333, 0.2351], ["C", 0.0, 0.3333, 0.2351], ["H", 0.1667, 0.6667, 0.2586], ["H", 0.3333, 0.0, 0.2586], ["H", 0.1667, 0.1667, 0.2586], ["H", 0.3333, 0.5, 0.2586], ["H", 0.5, 0.8333, 0.2586], ["H", 0.5, 0.3333, 0.2586], ["H", 0.6667, 0.6667, 0.2586], ["H", 0.8333, 0.0, 0.2586], ["H", 0.6667, 0.1667, 0.2586], ["H", 0.8333, 0.5, 0.2586], ["H", 0.0, 0.8333, 0.2586], ["H", 0.0, 0.3333, 0.2586], ["O", 0.4875, 0.2643, 0.6754], ["Si", 0.2509, 0.3795, 0.7989], ["O", 0.0115, 0.2347, 0.6851], ["N", 0.3078, 0.2942, 0.8238], ["Si", 0.0591, 0.2797, 0.9426], ["N", 0.6446, 0.9387, 0.7275], ["O", 0.9436, 0.1988, 0.7369], ["O", 0.7654, 0.0746, 0.7792], ["O", 0.1504, 0.3154, 0.6359], ["O", 0.0503, 0.4819, 0.7187], ["O", 0.5789, 0.8429, 0.8128], ["Si", 0.1569, 0.9706, 0.8838], ["O", 0.9479, 0.6685, 0.9083], ["Si", 0.502, 0.4314, 0.8341], ["Si", 0.0349, 0.6795, 0.7885], ["O", 0.5894, 0.8791, 0.9007], ["Si", 0.6131, 0.0008, 0.797], ["Be", 0.6708, 0.3351, 0.7344], ["N", 0.1341, 0.4358, 0.9227], ["O", 0.7735, 0.8356, 0.8498], ["O", 0.5407, 0.7101, 0.6884], ["Be", 0.7, 0.8397, 0.7078], ["Be", 0.0094, 0.3243, 0.7104], ["Si", 0.0061, 0.189, 0.6525], ["O", 0.9984, 0.9437, 0.8867], ["O", 0.6385, 0.1115, 0.8243], ["Si", 0.4313, 0.5986, 0.6604], ["N", 0.4991, 0.2698, 0.7456], ["Si", 0.4091, 0.6039, 0.7126], ["O", 0.2084, 0.9773, 0.9242], ["O", 0.216, 0.2411, 0.7355], ["O", 0.4927, 0.0434, 0.6392], ["O", 0.7905, 0.7991, 0.7917], ["N", 0.5521, 0.5994, 0.8238], ["Si", 0.0647, 0.1684, 0.7537], ["Be", 0.4033, 0.5462, 0.9465], ["N", 0.0018, 0.514, 0.9626], ["O", 0.4715, 0.6433, 0.9196], ["N", 0.4955, 0.5014, 0.6418], ["Si", 0.5858, 0.4249, 0.6625], ["O", 0.0972, 0.2584, 0.7848], ["Be", 0.1215, 0.7083, 0.8528], ["O", 0.6515, 0.8331, 0.9607], ["N", 0.6861, 0.3485, 0.9613], ["N", 0.5678, 0.2072, 0.8745], ["O", 0.6796, 0.3896, 0.6373], ["Si", 0.2032, 0.5221, 0.8524], ["O", 0.9779, 0.9963, 0.756], ["O", 0.298, 0.1487, 0.9669], ["O", 0.859, 0.1704, 0.6368], ["Be", 0.1758, 0.6005, 0.7381], ["O", 0.994, 0.6657, 0.6888], ["O", 0.8861, 0.5494, 0.8012], ["Si", 0.8459, 0.3604, 0.9453], ["Be", 0.0624, 0.4074, 0.8897], ["N", 0.2573, 0.5338, 0.815], ["Be", 0.4344, 0.6525, 0.8286], ["N", 0.1507, 0.3552, 0.8665], ["Si", 0.265, 0.2921, 0.8619], ["O", 0.3811, 0.9766, 0.7265], ["N", 0.3554, 0.6993, 0.7335], ["O", 0.9972, 0.774, 0.7667], ["O", 0.1692, 0.3235, 0.9701], ["Si", 0.8362, 0.8534, 0.6535], ["N", 0.8583, 0.7108, 0.64], ["N", 0.0741, 0.5507, 0.8684], ["O", 0.4327, 0.966, 0.9607], ["Be", 0.1489, 0.9982, 0.6447], ["O", 0.4613, 0.4955, 0.7255], ["O", 0.1261, 0.6161, 0.7697], ["Si", 0.9908, 0.6792, 0.6545], ["Be", 0.2155, 0.6448, 0.7986], ["Si", 0.6889, 0.771, 0.8198], ["Be", 0.7127, 0.2731, 0.8907], ["Si", 0.7599, 0.1043, 0.7434], ["O", 0.3673, 0.6726, 0.638], ["N", 0.8807, 0.2199, 0.9576], ["N", 0.2663, 0.1507, 0.8792], ["O", 0.7189, 0.2236, 0.7356], ["O", 0.1413, 0.841, 0.6394], ["N", 0.4538, 0.4035, 0.8705], ["Si", 0.8772, 0.8234, 0.7609], ["Si", 0.1619, 0.5777, 0.9432], ["O", 0.2978, 0.126, 0.6367], ["O", 0.7967, 0.495, 0.7285], ["N", 0.1644, 0.7475, 0.8162], ["N", 0.5971, 0.3504, 0.822], ["O", 0.7706, 0.7867, 0.914], ["Si", 0.4672, 0.8879, 0.738], ["Be", 0.9533, 0.5412, 0.8929], ["O", 0.8378, 0.6838, 0.9625], ["O", 0.6765, 0.5465, 0.6858], ["O", 0.8297, 0.8886, 0.6866], ["O", 0.3773, 0.0735, 0.8276], ["Be", 0.4566, 0.7297, 0.8905], ["N", 0.1986, 0.8647, 0.8664], ["Si", 0.5729, 0.401, 0.9431], ["O", 0.2405, 0.7377, 0.9263], ["Be", 0.2595, 0.907, 0.8338], ["O", 0.307, 0.6145, 0.9655], ["O", 0.372, 0.6608, 0.8615], ["O", 0.376, 0.4234, 0.775], ["Be", 0.8446, 0.8628, 0.8788], ["O", 0.0016, 0.549, 0.6375], ["O", 0.6953, 0.8416, 0.6362], ["Be", 0.7441, 0.5973, 0.7159], ["Si", 0.4122, 0.086, 0.7555], ["Si", 0.4477, 0.2569, 0.8875], ["O", 0.0158, 0.9896, 0.9661], ["Si", 0.8213, 0.6685, 0.9266], ["Be", 0.7417, 0.4458, 0.8069], ["O", 0.7682, 0.7393, 0.7337], ["N", 0.4816, 0.9777, 0.7729], ["O", 0.2855, 0.0833, 0.7767], ["O", 0.3034, 0.511, 0.6848], ["Be", 0.9413, 0.5394, 0.7121], ["Si", 0.1575, 0.0788, 0.9454], ["Be", 0.3167, 0.15, 0.8067], ["Si", 0.548, 0.183, 0.8372], ["N", 0.0009, 0.0161, 0.6406], ["Be", 0.4421, 0.1388, 0.6548], ["O", 0.461, 0.2664, 0.923], ["Si", 0.6271, 0.797, 0.9256], ["Si", 0.3911, 0.3463, 0.7447], ["N", 0.488, 0.4752, 0.9629], ["Si", 0.2746, 0.8842, 0.9437], ["O", 0.6764, 0.5182, 0.9191], ["O", 0.1531, 0.8279, 0.9688], ["O", 0.1042, 0.1704, 0.9259], ["N", 0.8528, 0.371, 0.9077]]}, "structure_after_r2scan": {"lattice_angstrom": [[9.228, 5.328, 0.0], [-9.228, 5.328, 0.0], [0.0, 0.0, 45.529]], "sites_fractional": [["Si", 0.0002, 0.5086, 0.6016], ["Si", 0.1664, 0.8359, 0.6012], ["Si", 0.9989, 0.0054, 0.6001], ["Si", 0.1653, 0.3351, 0.6005], ["Si", 0.3402, 0.6701, 0.6023], ["Si", 0.3271, 0.1626, 0.601], ["Si", 0.498, 0.4991, 0.6034], ["Si", 0.6697, 0.8368, 0.6008], ["Si", 0.5003, 0.0105, 0.6043], ["Si", 0.6698, 0.3448, 0.6024], ["Si", 0.8345, 0.6739, 0.6019], ["Si", 0.8351, 0.1708, 0.6012], ["C", 0.1718, 0.6714, 0.589], ["C", 0.332, 0.9998, 0.5876], ["C", 0.166, 0.1692, 0.587], ["C", 0.3338, 0.5015, 0.5883], ["C", 0.5031, 0.8413, 0.5897], ["C", 0.4965, 0.332, 0.5889], ["C", 0.6649, 0.6666, 0.5881], ["C", 0.8334, 0.0038, 0.5868], ["C", 0.6691, 0.174, 0.5896], ["C", 0.8352, 0.5075, 0.5875], ["C", 0.0017, 0.8386, 0.5873], ["C", 0.0003, 0.3404, 0.5881], ["Si", 0.168, 0.6677, 0.5469], ["Si", 0.333, 0.9993, 0.5465], ["Si", 0.1666, 0.1667, 0.546], ["Si", 0.3336, 0.5001, 0.5468], ["Si", 0.5006, 0.8353, 0.5474], ["Si", 0.4991, 0.3329, 0.5471], ["Si", 0.6662, 0.6658, 0.5468], ["Si", 0.8334, 0.0004, 0.546], ["Si", 0.667, 0.168, 0.5474], ["Si", 0.8334, 0.5012, 0.5465], ["Si", 0.0003, 0.8344, 0.5462], ["Si", 0.9997, 0.335, 0.5467], ["C", 0.1667, 0.5, 0.5329], ["C", 0.3333, 0.8333, 0.5329], ["C", 0.1667, 1.0, 0.5329], ["C", 0.3333, 0.3333, 0.5329], ["C", 0.5, 0.6667, 0.5329], ["C", 0.5, 0.1667, 0.5329], ["C", 0.6667, 0.5, 0.5329], ["C", 0.8333, 0.8333, 0.5329], ["C", 0.6667, 1.0, 0.5329], ["C", 0.8333, 0.3333, 0.5329], ["C", 0.0, 0.6667, 0.5329], ["C", 0.0, 0.1667, 0.5329], ["Si", 0.1667, 0.5, 0.4913], ["Si", 0.3333, 0.8333, 0.4913], ["Si", 0.1667, 1.0, 0.4913], ["Si", 0.3333, 0.3333, 0.4913], ["Si", 0.5, 0.6667, 0.4913], ["Si", 0.5, 0.1667, 0.4913], ["Si", 0.6667, 0.5, 0.4913], ["Si", 0.8333, 0.8333, 0.4913], ["Si", 0.6667, 1.0, 0.4913], ["Si", 0.8333, 0.3333, 0.4913], ["Si", 0.0, 0.6667, 0.4913], ["Si", 0.0, 0.1667, 0.4913], ["C", 0.1667, 0.6667, 0.4774], ["C", 0.3333, 0.0, 0.4774], ["C", 0.1667, 0.1667, 0.4774], ["C", 0.3333, 0.5, 0.4774], ["C", 0.5, 0.8333, 0.4774], ["C", 0.5, 0.3333, 0.4774], ["C", 0.6667, 0.6667, 0.4774], ["C", 0.8333, 0.0, 0.4774], ["C", 0.6667, 0.1667, 0.4774], ["C", 0.8333, 0.5, 0.4774], ["C", 0.0, 0.8333, 0.4774], ["C", 0.0, 0.3333, 0.4774], ["Si", 0.1667, 0.6667, 0.436], ["Si", 0.3333, 0.0, 0.436], ["Si", 0.1667, 0.1667, 0.436], ["Si", 0.3333, 0.5, 0.436], ["Si", 0.5, 0.8333, 0.436], ["Si", 0.5, 0.3333, 0.436], ["Si", 0.6667, 0.6667, 0.436], ["Si", 0.8333, 0.0, 0.436], ["Si", 0.6667, 0.1667, 0.436], ["Si", 0.8333, 0.5, 0.436], ["Si", 0.0, 0.8333, 0.436], ["Si", 0.0, 0.3333, 0.436], ["C", 1.0, 0.5, 0.4223], ["C", 0.1667, 0.8333, 0.4223], ["C", 0.0, 0.0, 0.4223], ["C", 0.1667, 0.3333, 0.4223], ["C", 0.3333, 0.6667, 0.4223], ["C", 0.3333, 0.1667, 0.4223], ["C", 0.5, 0.5, 0.4223], ["C", 0.6667, 0.8333, 0.4223], ["C", 0.5, 1.0, 0.4223], ["C", 0.6667, 0.3333, 0.4223], ["C", 0.8333, 0.6667, 0.4223], ["C", 0.8333, 0.1667, 0.4223], ["Si", 1.0, 0.5, 0.3807], ["Si", 0.1667, 0.8333, 0.3807], ["Si", 0.0, 0.0, 0.3807], ["Si", 0.1667, 0.3333, 0.3807], ["Si", 0.3333, 0.6667, 0.3807], ["Si", 0.3333, 0.1667, 0.3807], ["Si", 0.5, 0.5, 0.3807], ["Si", 0.6667, 0.8333, 0.3807], ["Si", 0.5, 1.0, 0.3807], ["Si", 0.6667, 0.3333, 0.3807], ["Si", 0.8333, 0.6667, 0.3807], ["Si", 0.8333, 0.1667, 0.3807], ["C", 0.1667, 0.6667, 0.3668], ["C", 0.3333, 0.0, 0.3668], ["C", 0.1667, 0.1667, 0.3668], ["C", 0.3333, 0.5, 0.3668], ["C", 0.5, 0.8333, 0.3668], ["C", 0.5, 0.3333, 0.3668], ["C", 0.6667, 0.6667, 0.3668], ["C", 0.8333, 0.0, 0.3668], ["C", 0.6667, 0.1667, 0.3668], ["C", 0.8333, 0.5, 0.3668], ["C", 0.0, 0.8333, 0.3668], ["C", 0.0, 0.3333, 0.3668], ["H", 0.1667, 0.6667, 0.3433], ["H", 0.3333, 0.0, 0.3433], ["H", 0.1667, 0.1667, 0.3433], ["H", 0.3333, 0.5, 0.3433], ["H", 0.5, 0.8333, 0.3433], ["H", 0.5, 0.3333, 0.3433], ["H", 0.6667, 0.6667, 0.3433], ["H", 0.8333, 0.0, 0.3433], ["H", 0.6667, 0.1667, 0.3433], ["H", 0.8333, 0.5, 0.3433], ["H", 0.0, 0.8333, 0.3433], ["H", 0.0, 0.3333, 0.3433], ["Si", 0.0, 0.5013, 0.0005], ["Si", 0.1624, 0.8284, 0.004], ["Si", 0.0006, 0.9932, 0.0014], ["Si", 0.1651, 0.3281, 0.005], ["Si", 0.329, 0.6538, 0.0017], ["Si", 0.3257, 0.1612, 0.002], ["Si", 0.4974, 0.4897, 0.9993], ["Si", 0.6634, 0.8294, 0.9969], ["Si", 0.4859, 0.9905, 0.9969], ["Si", 0.6686, 0.3302, 0.9992], ["Si", 0.8327, 0.6648, 0.9985], ["Si", 0.842, 0.1708, 0.9961], ["C", 0.1676, 0.6629, 0.0149], ["C", 0.3309, 0.9971, 0.0149], ["C", 0.1623, 0.1602, 0.0166], ["C", 0.3354, 0.4946, 0.0156], ["C", 0.4964, 0.8287, 0.0113], ["C", 0.4995, 0.326, 0.0136], ["C", 0.6647, 0.6642, 0.012], ["C", 0.832, 0.9976, 0.0108], ["C", 0.6645, 0.1582, 0.01], ["C", 0.8321, 0.4987, 0.0137], ["C", 0.9951, 0.8266, 0.0153], ["C", 0.9983, 0.3329, 0.0148], ["Si", 0.1666, 0.6652, 0.056], ["Si", 0.3339, 0.0002, 0.0558], ["Si", 0.1658, 0.165, 0.0567], ["Si", 0.3346, 0.4996, 0.0562], ["Si", 0.4997, 0.833, 0.0544], ["Si", 0.5003, 0.3322, 0.0551], ["Si", 0.6666, 0.6665, 0.0543], ["Si", 0.8328, 1.0, 0.0541], ["Si", 0.6662, 0.1644, 0.0537], ["Si", 0.8331, 0.5002, 0.055], ["Si", 0.9982, 0.8317, 0.056], ["Si", 0.9985, 0.3329, 0.0556], ["C", 0.1667, 0.5, 0.069], ["C", 0.3333, 0.8333, 0.069], ["C", 0.1667, 1.0, 0.069], ["C", 0.3333, 0.3333, 0.069], ["C", 0.5, 0.6667, 0.069], ["C", 0.5, 0.1667, 0.069], ["C", 0.6667, 0.5, 0.069], ["C", 0.8333, 0.8333, 0.069], ["C", 0.6667, 1.0, 0.069], ["C", 0.8333, 0.3333, 0.069], ["C", 0.0, 0.6667, 0.069], ["C", 0.0, 0.1667, 0.069], ["Si", 0.1667, 0.5, 0.1106], ["Si", 0.3333, 0.8333, 0.1106], ["Si", 0.1667, 1.0, 0.1106], ["Si", 0.3333, 0.3333, 0.1106], ["Si", 0.5, 0.6667, 0.1106], ["Si", 0.5, 0.1667, 0.1106], ["Si", 0.6667, 0.5, 0.1106], ["Si", 0.8333, 0.8333, 0.1106], ["Si", 0.6667, 1.0, 0.1106], ["Si", 0.8333, 0.3333, 0.1106], ["Si", 0.0, 0.6667, 0.1106], ["Si", 0.0, 0.1667, 0.1106], ["C", 0.1667, 0.6667, 0.1245], ["C", 0.3333, 0.0, 0.1245], ["C", 0.1667, 0.1667, 0.1245], ["C", 0.3333, 0.5, 0.1245], ["C", 0.5, 0.8333, 0.1245], ["C", 0.5, 0.3333, 0.1245], ["C", 0.6667, 0.6667, 0.1245], ["C", 0.8333, 0.0, 0.1245], ["C", 0.6667, 0.1667, 0.1245], ["C", 0.8333, 0.5, 0.1245], ["C", 0.0, 0.8333, 0.1245], ["C", 0.0, 0.3333, 0.1245], ["Si", 0.1667, 0.6667, 0.1659], ["Si", 0.3333, 0.0, 0.1659], ["Si", 0.1667, 0.1667, 0.1659], ["Si", 0.3333, 0.5, 0.1659], ["Si", 0.5, 0.8333, 0.1659], ["Si", 0.5, 0.3333, 0.1659], ["Si", 0.6667, 0.6667, 0.1659], ["Si", 0.8333, 0.0, 0.1659], ["Si", 0.6667, 0.1667, 0.1659], ["Si", 0.8333, 0.5, 0.1659], ["Si", 0.0, 0.8333, 0.1659], ["Si", 0.0, 0.3333, 0.1659], ["C", 1.0, 0.5, 0.1796], ["C", 0.1667, 0.8333, 0.1796], ["C", 0.0, 0.0, 0.1796], ["C", 0.1667, 0.3333, 0.1796], ["C", 0.3333, 0.6667, 0.1796], ["C", 0.3333, 0.1667, 0.1796], ["C", 0.5, 0.5, 0.1796], ["C", 0.6667, 0.8333, 0.1796], ["C", 0.5, 1.0, 0.1796], ["C", 0.6667, 0.3333, 0.1796], ["C", 0.8333, 0.6667, 0.1796], ["C", 0.8333, 0.1667, 0.1796], ["Si", 1.0, 0.5, 0.2212], ["Si", 0.1667, 0.8333, 0.2212], ["Si", 0.0, 0.0, 0.2212], ["Si", 0.1667, 0.3333, 0.2212], ["Si", 0.3333, 0.6667, 0.2212], ["Si", 0.3333, 0.1667, 0.2212], ["Si", 0.5, 0.5, 0.2212], ["Si", 0.6667, 0.8333, 0.2212], ["Si", 0.5, 1.0, 0.2212], ["Si", 0.6667, 0.3333, 0.2212], ["Si", 0.8333, 0.6667, 0.2212], ["Si", 0.8333, 0.1667, 0.2212], ["C", 0.1667, 0.6667, 0.2351], ["C", 0.3333, 0.0, 0.2351], ["C", 0.1667, 0.1667, 0.2351], ["C", 0.3333, 0.5, 0.2351], ["C", 0.5, 0.8333, 0.2351], ["C", 0.5, 0.3333, 0.2351], ["C", 0.6667, 0.6667, 0.2351], ["C", 0.8333, 0.0, 0.2351], ["C", 0.6667, 0.1667, 0.2351], ["C", 0.8333, 0.5, 0.2351], ["C", 0.0, 0.8333, 0.2351], ["C", 0.0, 0.3333, 0.2351], ["H", 0.1667, 0.6667, 0.2586], ["H", 0.3333, 0.0, 0.2586], ["H", 0.1667, 0.1667, 0.2586], ["H", 0.3333, 0.5, 0.2586], ["H", 0.5, 0.8333, 0.2586], ["H", 0.5, 0.3333, 0.2586], ["H", 0.6667, 0.6667, 0.2586], ["H", 0.8333, 0.0, 0.2586], ["H", 0.6667, 0.1667, 0.2586], ["H", 0.8333, 0.5, 0.2586], ["H", 0.0, 0.8333, 0.2586], ["H", 0.0, 0.3333, 0.2586], ["O", 0.487, 0.2582, 0.6752], ["Si", 0.2578, 0.3627, 0.7985], ["O", 0.0051, 0.2216, 0.6853], ["N", 0.3169, 0.2806, 0.8235], ["Si", 0.0592, 0.274, 0.9426], ["N", 0.6384, 0.9261, 0.726], ["O", 0.9429, 0.1768, 0.7375], ["O", 0.7619, 0.0432, 0.7791], ["O", 0.1468, 0.3098, 0.6359], ["O", 0.0499, 0.4646, 0.7191], ["O", 0.5784, 0.8153, 0.8117], ["Si", 0.1578, 0.9603, 0.8832], ["O", 0.9497, 0.6583, 0.908], ["Si", 0.5119, 0.4132, 0.8332], ["Si", 0.0442, 0.6635, 0.7899], ["O", 0.5986, 0.8749, 0.9], ["Si", 0.6102, 0.9744, 0.797], ["Be", 0.6709, 0.3149, 0.7344], ["N", 0.1388, 0.4315, 0.9231], ["O", 0.769, 0.8166, 0.8509], ["O", 0.5328, 0.6994, 0.6873], ["Be", 0.6789, 0.8396, 0.702], ["Be", 0.0045, 0.3049, 0.712], ["Si", 0.0032, 0.1824, 0.6526], ["O", 0.0014, 0.9388, 0.8858], ["O", 0.638, 0.0835, 0.8247], ["Si", 0.4229, 0.5866, 0.6598], ["N", 0.498, 0.2501, 0.7447], ["Si", 0.406, 0.5867, 0.7123], ["O", 0.2077, 0.9701, 0.9242], ["O", 0.216, 0.2229, 0.7346], ["O", 0.4915, 0.0386, 0.6388], ["O", 0.8099, 0.7898, 0.7937], ["N", 0.5614, 0.5796, 0.8222], ["Si", 0.067, 0.1487, 0.7539], ["Be", 0.4027, 0.5391, 0.9454], ["N", 0.0031, 0.5103, 0.9624], ["O", 0.4759, 0.6379, 0.9189], ["N", 0.4923, 0.494, 0.6415], ["Si", 0.5848, 0.4192, 0.6626], ["O", 0.1026, 0.2401, 0.7848], ["Be", 0.1283, 0.6943, 0.8531], ["O", 0.6525, 0.8293, 0.9604], ["N", 0.6883, 0.3459, 0.9615], ["N", 0.5698, 0.1841, 0.8747], ["O", 0.6775, 0.3858, 0.6369], ["Si", 0.2161, 0.5145, 0.8513], ["O", 0.9842, 0.9773, 0.7556], ["O", 0.2972, 0.145, 0.9665], ["O", 0.8579, 0.1664, 0.6366], ["Be", 0.1742, 0.581, 0.7388], ["O", 0.9967, 0.6534, 0.6886], ["O", 0.8934, 0.5351, 0.8024], ["Si", 0.8467, 0.3564, 0.9452], ["Be", 0.0863, 0.4056, 0.8892], ["N", 0.2683, 0.5189, 0.8142], ["Be", 0.4468, 0.6405, 0.8264], ["N", 0.1693, 0.3512, 0.8666], ["Si", 0.2782, 0.2826, 0.8618], ["O", 0.3753, 0.9568, 0.7269], ["N", 0.3533, 0.6814, 0.7335], ["O", 0.0144, 0.7628, 0.7681], ["O", 0.169, 0.3173, 0.97], ["Si", 0.8347, 0.8457, 0.6536], ["N", 0.8591, 0.7056, 0.64], ["N", 0.0839, 0.5382, 0.8685], ["O", 0.4335, 0.963, 0.9607], ["Be", 0.1478, 0.9933, 0.6453], ["O", 0.4581, 0.476, 0.7236], ["O", 0.1296, 0.5955, 0.7706], ["Si", 0.9906, 0.6718, 0.6546], ["Be", 0.2269, 0.6303, 0.7984], ["Si", 0.6968, 0.7515, 0.8199], ["Be", 0.7162, 0.2564, 0.891], ["Si", 0.7588, 0.0836, 0.744], ["O", 0.3627, 0.6646, 0.6378], ["N", 0.8817, 0.2161, 0.9578], ["N", 0.2732, 0.139, 0.8793], ["O", 0.7232, 0.208, 0.7384], ["O", 0.1404, 0.8361, 0.6395], ["N", 0.467, 0.3886, 0.8698], ["Si", 0.8887, 0.8046, 0.762], ["Si", 0.1635, 0.5739, 0.9431], ["O", 0.2957, 0.1212, 0.6367], ["O", 0.7943, 0.47, 0.7259], ["N", 0.1761, 0.731, 0.8169], ["N", 0.6027, 0.3264, 0.8214], ["O", 0.7765, 0.7816, 0.9143], ["Si", 0.4623, 0.8694, 0.7381], ["Be", 0.9579, 0.5296, 0.8929], ["O", 0.84, 0.6785, 0.9624], ["O", 0.6782, 0.5417, 0.6854], ["O", 0.821, 0.8759, 0.6867], ["O", 0.3808, 0.0559, 0.8278], ["Be", 0.4679, 0.7253, 0.8888], ["N", 0.1962, 0.8508, 0.8663], ["Si", 0.5744, 0.3949, 0.9428], ["O", 0.2421, 0.7335, 0.9263], ["Be", 0.2628, 0.8915, 0.8341], ["O", 0.3083, 0.6113, 0.9654], ["O", 0.3845, 0.655, 0.86], ["O", 0.379, 0.4068, 0.7737], ["Be", 0.8461, 0.8524, 0.8792], ["O", 0.0005, 0.5433, 0.6369], ["O", 0.6959, 0.8374, 0.6361], ["Be", 0.7472, 0.5808, 0.7161], ["Si", 0.4107, 0.068, 0.7558], ["Si", 0.4554, 0.2414, 0.8874], ["O", 0.0163, 0.9858, 0.9658], ["Si", 0.8246, 0.6608, 0.9265], ["Be", 0.7489, 0.4247, 0.8068], ["O", 0.7798, 0.7104, 0.7367], ["N", 0.4802, 0.9571, 0.773], ["O", 0.2864, 0.0668, 0.7772], ["O", 0.2985, 0.497, 0.6845], ["Be", 0.9424, 0.5222, 0.7112], ["Si", 0.1572, 0.0731, 0.9449], ["Be", 0.3227, 0.1349, 0.8071], ["Si", 0.552, 0.1607, 0.8375], ["N", 0.9989, 0.0107, 0.6407], ["Be", 0.4402, 0.1323, 0.6547], ["O", 0.4689, 0.2565, 0.9228], ["Si", 0.6315, 0.7913, 0.9254], ["Si", 0.3918, 0.3282, 0.7436], ["N", 0.4868, 0.468, 0.9622], ["Si", 0.2754, 0.8796, 0.9437], ["O", 0.6773, 0.5137, 0.919], ["O", 0.154, 0.823, 0.9687], ["O", 0.1039, 0.1652, 0.9256], ["N", 0.8522, 0.3639, 0.908]]}, "definitions": "The barrier for holes is the channel's valence edge less the insulator's, and that for electrons is the insulator's conduction edge less the channel's. By our own rule, the glass's valence edge passes over one filled level for every 20 anions, which in oxides usually puts it 0.2 to 0.7 eV under the highest, and with nitrogen can put it further. Its conduction edge passes over up to as many empty levels that are spread over fewer than ten atoms.", "run_times": ["r²SCAN and HSE06 on the channel's crystal (8 atoms): 8 s on 16 vCPUs (Intel Xeon).", "melt, quench and vibrations of the glass with PET-MAD, 6 runs (131 atoms): 2,551 to 3,394 s each on 4 vCPUs (AMD EPYC).", "r²SCAN relaxation of the glass in the DFT code, 6 runs (131 atoms): 163 to 648 s each on 16 vCPUs (AMD EPYC, Intel Xeon).", "levels of the glass in the DFT code, once with HSE06 and twice with dielectric-dependent PBE0, 6 runs (131 atoms): 160 to 333 s each on 16 vCPUs (AMD EPYC, Intel Xeon).", "melt and quench of the insulator on the channel with PET-MAD, 10 runs (298 atoms): 1,390 to 1,984 s each on 16 vCPUs (AMD EPYC).", "r²SCAN relaxation of the stack in the DFT code, 10 runs (394 atoms): 148 to 304 s each on 16 vCPUs (AMD EPYC, Intel Xeon)."]}